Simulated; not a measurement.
{"material": "amorphous Sb₂₀Ge₁₉S₄₅Te₁₆", "family": "infrared chalcogenide glasses", "design": {"base": "S", "second": "Te", "second_percent": 16, "third": "Sb", "third_percent": 20, "fourth": "Ge", "fourth_percent": 19}, "nominal_atomic_percent": {"Ge": 19.0, "S": 45.0, "Sb": 20.0, "Te": 16.0}, "method": "One cell of this glass, which learned potentials quenched from the melt and DFT then relaxed. One cell's values scatter about the glass's. The melts were cooled under a load, which was chosen to bring six trial glasses near their measured densities. So fast a quench leaves more disorder than a real glass has, and the composition may really crystallise or unmix. VASP then calculated the cells in r²SCAN+rVV10 at one k-point, without spin. A cell counts as relaxed if no force is over 0.15 eV/Å. A learned potential proposes how the ions follow a strain or a field, and directions in which it slides are pinned. That can leave one cell's modulus a fifth too high. The moduli are Voigt's averages, an upper bound. Neighbours are counted within 0.4 Å of the sum of their covalent radii but not across four-membered rings, and their means are over the atoms. The mean bond length averages each kind of bond's median. The formation energy is from the elements' crystals and molecules, whose runs had their own cutoff and k-meshes, with no correction. The electrons' responses are plain r²SCAN's. The spectrum is of independent electrons on a finer mesh, with the empty bands raised by HSE06's shift. Tauc's line is fitted where α is 100,000 to 400,000 per cm. The index is at 1550 nm, from that spectrum alone. The index leaves out the defects' absorption, below the Tauc gap or under 0.25 eV in r²SCAN. A nearly gapless cell's index can be a fifth from the others'.", "check_against_measurements": {"summary": "Against measurements on chalcogenide films and glasses, this method's mean error, and its root-mean-square error in a change, were: density 3% low and 4% (32 cases, and 1 with no value); Young's modulus 14% low and 20% (32 cases); index 7% high and 11% (18 cases); dielectric constant κ 4% high and 24% (8 cases, and 2 with no value); Tauc gap 22% low and 29% (27 cases). Over amorphous materials of all sorts, they were 1% high and 2% for 50 bond lengths, and 1% high and 13% for 53 coordination numbers. Between like materials the Tauc gap did no better than predicting no change. There were too few cases to judge dielectric constant κ. No formation energy or thermal conductivity was compared.", "properties": {"density": {"bar": "met", "least_change_taken_as_resolved": "10%"}, "Young's modulus": {"bar": "missed, with an error in a change of 20%, against a bar of 13% and 44% for predicting no change", "least_change_taken_as_resolved": "22%"}, "refractive index": {"bar": "missed, with an error in a change of 11%, against a bar of 3.5% and 22% for predicting no change", "least_change_taken_as_resolved": "13%"}, "mean bond length": {"bar": "missed, with an error in a change of 2.7% among films, against a bar of 2% and 22% for predicting no change", "least_change_taken_as_resolved": "4%"}, "mean coordination number": {"bar": "missed, with an error in a change of 13% (15% among films), against a bar of 10% and 69% for predicting no change", "least_change_taken_as_resolved": "17%"}}, "failed": {"Tauc gap, between like materials": "an error in a change of 29%, against a bar of 9% and 24% for predicting no change"}}, "atoms_in_the_cell": {"Ge": 19, "S": 45, "Sb": 20, "Te": 16}, "density_g_per_cm3": 3.99, "mean_coordination": 2.6, "mean_bond_length_angstrom": 2.466, "formation_energy_ev_per_atom": -0.156, "failures": ["It gave no elastic constants. They came out unstable, which this method's noise can cause."], "structure_from_the_learned_potential": {"cubic_cell_side_angstrom": 14.415, "positions_angstrom": {"Ge": [[1.926, 5.105, 0.978], [4.833, 1.004, 5.226], [1.955, 9.821, 2.066], [5.27, 8.545, 0.94], [12.731, 1.031, 5.085], [12.156, 14.287, 0.651], [4.181, 13.008, 2.444], [3.006, 5.65, 8.177], [10.453, 3.009, 4.902], [2.043, 8.979, 7.714], [10.139, 4.02, 7.243], [5.096, 5.511, 13.27], [8.78, 0.547, 14.153], [1.828, 5.292, 11.768], [10.557, 8.614, 13.038], [3.272, 11.466, 13.758], [12.572, 8.577, 2.068], [13.157, 4.935, 9.11], [6.152, 2.814, 12.594]], "S": [[6.373, 13.072, 2.731], [6.273, 4.76, 11.496], [2.597, 7.672, 9.373], [0.977, 4.198, 3.039], [5.101, 10.138, 13.747], [2.742, 4.258, 10.056], [2.757, 11.049, 8.241], [12.432, 1.976, 1.37], [6.519, 11.874, 10.705], [14.153, 14.343, 3.774], [4.826, 3.5, 14.265], [14.239, 13.754, 0.141], [12.193, 11.88, 5.601], [6.444, 6.827, 0.046], [3.655, 2.592, 6.206], [8.336, 2.499, 13.094], [7.315, 13.413, 13.595], [10.492, 0.765, 4.969], [5.583, 5.65, 4.01], [10.7, 6.812, 14.269], [8.428, 9.306, 12.938], [11.798, 2.814, 8.218], [3.488, 13.479, 0.394], [12.63, 6.756, 4.219], [8.906, 0.764, 1.905], [8.479, 9.327, 9.158], [6.67, 1.949, 4.326], [14.371, 6.625, 0.834], [13.526, 0.474, 7.078], [8.459, 7.393, 5.003], [3.199, 8.741, 5.806], [11.243, 8.263, 10.921], [1.483, 10.303, 14.375], [3.309, 0.229, 3.72], [6.313, 10.468, 6.826], [3.754, 10.904, 2.955], [10.739, 14.278, 13.31], [8.476, 3.476, 8.662], [14.307, 8.774, 7.062], [3.269, 6.675, 12.865], [10.826, 4.636, 11.351], [5.221, 1.064, 11.55], [6.783, 9.379, 2.4], [12.689, 3.296, 4.87], [11.447, 12.947, 2.269]], "Sb": [[6.475, 1.028, 2.064], [0.502, 7.184, 5.22], [4.046, 11.253, 6.167], [9.6, 6.531, 10.202], [1.819, 0.446, 11.655], [4.508, 1.828, 8.426], [5.831, 7.843, 5.253], [6.012, 9.215, 8.931], [10.271, 2.549, 10.175], [8.608, 7.719, 2.49], [13.178, 4.99, 2.518], [12.158, 12.96, 10.797], [10.002, 11.437, 1.018], [14.392, 12.723, 6.378], [7.639, 4.963, 5.077], [11.341, 11.017, 7.717], [7.329, 14.127, 11.24], [0.369, 1.243, 1.699], [8.818, 10.905, 11.02], [12.869, 5.494, 13.423]], "Te": [[13.459, 0.983, 10.98], [0.516, 4.925, 7.027], [2.713, 12.157, 11.358], [14.271, 6.966, 11.366], [10.322, 9.817, 3.36], [2.02, 0.706, 8.886], [10.191, 13.409, 8.783], [11.163, 6.468, 7.785], [3.265, 7.577, 2.324], [14.308, 10.15, 3.503], [12.227, 10.392, 13.987], [9.315, 4.244, 2.923], [6.278, 6.63, 7.803], [0.839, 3.425, 13.296], [13.869, 11.489, 9.021], [5.697, 13.885, 7.156]]}}, "structure_relaxed_by_dft": {"cubic_cell_side_angstrom": 14.483, "positions_angstrom": {"Ge": [[1.725, 5.151, 1.034], [4.841, 0.925, 5.373], [1.978, 9.789, 2.068], [5.358, 8.521, 0.906], [12.915, 1.099, 4.978], [12.26, 0.086, 0.652], [4.273, 12.9, 2.578], [2.923, 5.77, 8.057], [10.204, 2.71, 5.07], [1.963, 9.115, 7.678], [10.069, 4.606, 7.168], [5.032, 5.515, 13.313], [8.782, 0.66, 14.198], [1.836, 5.384, 11.695], [10.554, 8.6, 13.399], [3.403, 11.492, 13.889], [12.616, 8.653, 2.123], [13.166, 4.804, 9.218], [6.028, 2.778, 12.645]], "S": [[6.467, 12.998, 2.791], [6.161, 4.736, 11.538], [2.552, 7.769, 9.303], [0.815, 4.244, 3.069], [5.158, 10.111, 13.773], [2.907, 4.45, 10.017], [2.706, 11.148, 8.286], [12.67, 2.155, 1.455], [7.068, 11.713, 10.666], [0.034, 0.156, 3.752], [4.658, 3.493, 14.281], [14.313, 14.047, 0.011], [12.437, 11.909, 5.453], [6.474, 6.819, 14.416], [3.577, 2.51, 6.267], [8.203, 2.594, 13.165], [7.652, 13.435, 13.441], [10.813, 0.505, 4.714], [5.765, 5.743, 3.858], [10.483, 6.996, 0.401], [8.534, 9.491, 13.062], [11.675, 3.055, 8.02], [3.552, 13.451, 0.549], [12.571, 6.889, 4.343], [8.85, 0.812, 1.914], [8.453, 8.771, 9.186], [6.661, 1.835, 4.41], [14.362, 6.658, 0.87], [13.626, 0.546, 7.029], [8.485, 7.422, 5.174], [3.129, 8.889, 5.784], [11.345, 8.003, 11.444], [1.557, 10.396, 14.45], [3.379, 0.023, 3.883], [6.349, 10.457, 6.942], [3.825, 10.782, 3.006], [10.884, 0.503, 13.434], [8.57, 4.176, 8.871], [14.305, 8.854, 7.054], [3.212, 6.707, 12.944], [11.098, 4.314, 11.461], [5.231, 0.988, 11.573], [6.911, 9.366, 2.26], [12.542, 3.359, 4.952], [11.623, 13.122, 2.21]], "Sb": [[6.431, 0.902, 2.151], [0.403, 7.235, 5.228], [4.093, 11.232, 6.25], [9.62, 6.086, 10.455], [2.76, 0.662, 12.05], [4.368, 1.883, 8.57], [5.953, 7.854, 5.129], [6.022, 9.094, 8.969], [10.419, 2.406, 10.04], [8.74, 7.562, 2.472], [12.948, 4.917, 2.788], [11.209, 13.182, 10.743], [10.105, 11.584, 1.057], [0.017, 12.78, 6.523], [7.796, 4.971, 5.104], [11.494, 10.967, 7.517], [8.197, 13.89, 10.998], [0.517, 1.387, 1.643], [9.157, 10.452, 10.855], [13.06, 5.643, 13.385]], "Te": [[12.867, 0.981, 10.713], [0.368, 5.005, 7.051], [2.988, 12.407, 11.518], [14.374, 7.054, 11.293], [10.368, 9.834, 3.374], [1.891, 0.813, 9.358], [10.01, 13.28, 8.193], [11.451, 6.749, 8.35], [3.316, 7.526, 2.26], [14.429, 10.231, 3.526], [12.264, 10.455, 14.13], [9.397, 4.359, 2.894], [6.014, 6.571, 7.694], [0.561, 3.548, 13.113], [13.753, 11.686, 9.072], [5.613, 14.008, 7.418]]}}, "run_times": ["melt and quench on a learned NEP in LAMMPS, and an anneal on PET-MAD-S 1.6, 6 runs (100 atoms): 692 to 1,463 s each on 4 vCPUs (AMD EPYC, Intel Xeon).", "r²SCAN+rVV10 relaxation in VASP, 6 runs (100 atoms): 647 to 1,716 s each on 16 vCPUs (AMD EPYC, Intel Xeon).", "r²SCAN response to a field in VASP, 4 runs (100 atoms): 1,034 to 3,079 s each on 16 vCPUs (AMD EPYC, Intel Xeon).", "r²SCAN+rVV10 force constants in VASP, 3 runs (100 atoms): 581 to 1,011 s each on 16 vCPUs (AMD EPYC, Intel Xeon).", "r²SCAN+rVV10 elastic constants in VASP, 5 runs (100 atoms): 947 to 1,318 s each on 16 vCPUs (AMD EPYC, Intel Xeon).", "HSE06 levels in VASP, 4 runs (100 atoms): 208 to 229 s each on 16 vCPUs (AMD EPYC).", "r²SCAN optical spectrum in VASP, 4 runs (100 atoms): 644 to 836 s each on 16 vCPUs (AMD EPYC, Intel Xeon).", "r²SCAN+rVV10 force constants in VASP, with no result: 266 s on 16 vCPUs (Intel Xeon).", "r²SCAN+rVV10 elastic constants in VASP, with no result: 1,709 s on 16 vCPUs (AMD EPYC)."]}